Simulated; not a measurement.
{"formula": "CaY2SnC", "space_group": "P4/mmm", "property": "orbital make-up of the electronic states", "method": {"name": "r²SCAN, with Löwdin's projections of the states", "program": "our DFT code", "known_error": "In our tests on 61 crystals, our DFT code and VASP agreed within 0.05 eV on a centre and 1 point on a share nine times in ten, but another choice of orbitals often changes a share by 10 to 60% of itself, and typically moves a centre by 0.1 eV, or by 0.3 for an early metal's d and 0.7 for a metal's p."}, "notes": ["Our DFT code projects the states on free atoms' orbitals, made orthogonal by Löwdin's method, and our own script averages over energy, so counts and shares are approximate.", "A shell's centre is the mean energy of the middle 80% of its filled states, over all its element's atoms, and its marks are the means around their 10% and 90% points. Its count includes its share of the bonds, so a formally empty shell has one too.", "Energies are from the Fermi level, and states are counted down to −17 eV. A shell may have gaps between its marks, so its centre is a mean and needn't be a level. Weight in a distant band can pull a mark far out, and the centre too.", "Densities of states are of both spins, and are converged to about 5%, except beside narrow peaks and in dips. Those at the Fermi level are averaged over about 0.1 eV, so beside a steep edge they take in its tail.", "The rest of the states lies in shells that aren't named, such as most elements' outer s, or in no orbital, as between the atoms. Most metals' empty p shells aren't projected on, so their neighbours' counts and shares take in part of that weight.", "The empty d shell of Ca is projected on for the shares, and not for the counts.", "The d shells of Ca and Y are wide enough to take in part of the neighbours' states, so their weight in the filled states and at the Fermi level can be too high.", "These states are calculated without spin–orbit coupling, which would split Sn 5p."], "values": {"filled_shells": {"Y 4d": {"electrons_per_atom": 2.0, "centre_eV": null, "lower_mark_eV": null, "upper_mark_eV": -0.8}, "Sn 5s": {"electrons_per_atom": 1.5, "centre_eV": -7.11, "lower_mark_eV": -7.4, "upper_mark_eV": -6.3}, "Sn 5p": {"electrons_per_atom": 3.6, "centre_eV": -1.72, "lower_mark_eV": -3.0, "upper_mark_eV": -0.9}, "C 2p": {"electrons_per_atom": 3.6, "centre_eV": -1.62, "lower_mark_eV": -3.0, "upper_mark_eV": -0.7}}, "states_at_the_fermi_level_per_eV_per_atom": 0.086, "mean_states_per_eV_per_atom_in_ranges_from_the_fermi_level": {"−1.5 to 0 eV": 0.77, "−0.3 to 0 eV": 0.09, "0 to 0.3 eV": 0.094, "0 to 1.5 eV": 0.32}, "shares_at_the_fermi_level_percent": {"Y 4d": 57, "C 2p": 18, "Ca 3d": 11, "Sn 5p": 8, "Sn 5s": 1, "the rest": 5}, "states_at_the_fermi_level_per_eV_per_atom_of_its_element": {"Ca 3d": 0.047, "Y 4d": 0.12, "Sn 5s": 0.003, "Sn 5p": 0.034, "C 2p": 0.079}}, "structure": {"cell": {"a": 4.905, "c": 4.937}, "sites": [["Ca", "1a", 0, 0, 0], ["Y", "2e", 0, 0.5, 0.5], ["Sn", "1c", 0.5, 0.5, 0], ["C", "1b", 0, 0, 0.5]], "relaxed_in": "r²SCAN", "starting_structure": "a calculated one from the Alexandria database"}, "ground_state": {"method": "r²SCAN", "program": "our DFT code", "energy_above_hull_meV_per_atom": 22, "magnetic_order": "none"}, "notes_on_the_results": {"notes": ["Part of Y 4d lies far down, among the s bands, which pull its lower mark down to −7.0 eV, and can pull its centre too, which comes out at −2.11 eV, so neither is given as a value.", "Within 1.5 eV of the Fermi level the density of states, per eV and atom and averaged over about 0.1 eV, is highest (1.56) at −1.25 eV. It stays above half of that from −1.83 to −0.83 eV, which reaches beyond those 1.5 eV. Within 1.5 eV of the Fermi level it is lowest (0.081) at −0.05 eV."]}, "run_times": {"this_property": ["Our DFT code, r²SCAN single point with density of states, 2 runs (5 atoms, 7×7×7 k-mesh, 2,548-point k-mesh for the density of states): 21 to 22 s each on 4 vCPUs (AMD EPYC).", "Of these, the runs added for the analysis of the shells (methods run: r²SCAN) used 88 vCPU-seconds.", "Of these, the runs added for the analysis of the Fermi level (methods run: r²SCAN) used 84 vCPU-seconds.", "A calculation may also rest on runs that weren't added for it."]}}